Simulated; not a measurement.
{"material": "amorphous SiO₂/largely crystalline HfO₂ with an oxide layer of 50% Ge and 50% Sr", "family": "dipole layers between amorphous silica and largely crystalline hafnia", "design": {"dopant": "Ge", "codopant": "Sr", "share": 50}, "added_cations_1e14_per_cm2": {"Ge": 3.63, "Sr": 3.63}, "method": "Learned potentials made this structure. NEP89 quenched the two films, and PET-MAD relaxed them, and then, with every mass set to 25 u, melted the middle of the stack at 5000 K, held it at 3200 K for 4.5 ps, cooled it to 1400 K in 9 ps and then to 100 K, and relaxed it. r²SCAN at 500 eV (PAW, Γ point, dipole correction) then relaxed it for up to 12 steps, towards 0.12 eV/Å. Atoms tagged 0 stayed where the potentials put them, and those tagged 2 moved as one body. The undoped stacks' and crystalline oxides' values were calculated beforehand in the DFT code, with the same PAW files. A threshold shift is the vacuum step of a blank, which is the same stack with a layer of HfO₂, less this stack's.", "check_against_measurements": "This method missed its check: for six elements, differences between mean shifts were 0.32 V off, where 0.25 was allowed and predicting no change gives 0.44. That supports a large change's direction, and not its size. The other quantities are unchecked. No measured shift was compared for Ge. Measured with Sr alone, in other stacks: the most negative of five caps of unknown dose (Kirsch et al., Applied Physics Letters, 2008), whose shifts were 0.25 to 0.6 V in size (Sivasubramani et al., VLSI Symposium 2007).", "limits": "There is no silicon channel, gate metal or fixed charge, and the layer was put at the interface by hand. The potentials have no explicit long-range electrostatics. PET-MAD's energies favour large dipoles more than r²SCAN's do, so it probably exaggerates differences between layers. The slab's free faces can set its gap. The melt's height is fixed by an assumed volume for each oxide, which the added thickness mostly repeats.", "note": "This is one small glass. Its step scatters from glass to glass by 0.6 to 1.2 V, depending on the layer, so only the mean of many is a prediction. A state's shares are as the DFT code divides it among the atoms, and another division would give other shares.", "zero_of_the_shifts": "The blank only adds HfO₂ to HfO₂, which should shift nothing, yet its vacuum step lies 0.26 ± 0.05 V from that of the stack with no layer, for an unknown cause. So the zero of these shifts is unsure by about that much, and those from the blank were mostly more negative than the measured ones.", "threshold_shift_of_all_cells_V": {"mean": -0.64, "standard_error": 0.074, "cells": 128, "mean_from_the_stack_with_no_layer": -0.375}, "r2SCAN": {"vacuum_step_hafnia_less_silica_eV": -0.211, "slab_gap_eV": 3.706, "highest_filled_state_shares": {"Si": 0.0, "O": 0.95, "Hf": 0.05, "Sr": 0.0, "Ge": 0.0}, "lowest_empty_state_shares": {"Si": 0.11, "O": 0.65, "Hf": 0.07, "Sr": 0.06, "Ge": 0.1}, "threshold_shift_V": -1.055, "largest_force_left_eV_per_angstrom": 0.111, "dopants": {"Ge": {"effective_coordination_number": 4.15, "oxygen_bond_angstrom": 1.778, "share_of_its_oxygens_on_Si": 0.41, "share_of_its_oxygens_on_Hf": 0.47}, "Sr": {"effective_coordination_number": 4.79, "oxygen_bond_angstrom": 2.506, "share_of_its_oxygens_on_Si": 0.47, "share_of_its_oxygens_on_Hf": 0.68}}, "Si_O_Si_bridges": 40, "oxygens_on_one_Si": 16, "O_O_bonds": 0}, "structure_from_the_learned_potentials": {"cell_angstrom": [10.5, 10.5, 29.0], "elements": "Si O Si O O O O O O Si O O Si O O O Si O O O Si O O O Si O O O O O Si O Si Si Si Si Si Si O O O O O Si Si O O O Si O O Si O Si Si O O Si O Si O O O O Si O O O O O Si O O O O Hf O O O O Hf O O Hf O Hf Hf O O O O O Hf O Hf O Hf O Hf Hf Hf O Hf O Hf O Hf O Hf O O Hf O O Hf O Hf O O O O O O Hf Hf Hf Hf O O O O Hf O O O O O O O O O Hf O O Sr O O O O Ge O O Sr O O O O Ge O O Ge Sr Ge Sr", "tags": "11010110011110111000000011111010111100011100100100101001100110111001000112222112122212121111211211121212221122211211221112111221122222221111221211111111111111111111", "positions_angstrom": [[5.305, 3.908, 15.863], [10.248, 0.607, 14.224], [9.562, 9.841, 6.433], [10.488, 5.99, 10.283], [8.583, 8.67, 5.825], [9.288, 2.736, 13.358], [0.323, 1.428, 11.677], [3.155, 3.699, 7.988], [9.185, 4.072, 5.729], [1.111, 5.178, 14.568], [1.511, 0.061, 9.646], [8.319, 6.201, 12.721], [7.932, 8.451, 9.526], [2.905, 9.26, 7.721], [3.875, 9.48, 10.114], [5.561, 3.526, 9.629], [2.477, 9.289, 9.293], [1.441, 1.63, 7.424], [7.373, 2.01, 5.908], [2.531, 6.176, 7.438], [7.741, 3.559, 6.36], [5.068, 5.57, 7.718], [2.299, 7.861, 5.498], [6.284, 1.317, 8.18], [1.618, 1.264, 10.698], [1.495, 2.691, 9.795], [9.532, 8.34, 9.425], [6.071, 5.386, 11.444], [5.227, 0.154, 15.425], [8.574, 0.166, 7.45], [4.47, 7.779, 13.507], [7.752, 3.458, 8.015], [4.165, 10.251, 11.515], [6.764, 2.623, 9.038], [4.893, 4.58, 10.666], [7.23, 0.563, 11.067], [7.122, 0.737, 6.923], [2.515, 6.272, 5.821], [0.587, 4.054, 7.444], [2.981, 0.936, 11.588], [3.976, 3.843, 11.783], [3.798, 5.491, 9.855], [2.121, 0.061, 5.52], [1.067, 1.28, 5.855], [6.921, 6.664, 11.985], [4.037, 5.784, 5.344], [10.129, 0.573, 5.521], [1.643, 8.01, 9.795], [3.575, 5.255, 8.273], [0.416, 9.106, 6.945], [5.821, 3.76, 18.486], [7.108, 8.424, 6.524], [6.896, 3.778, 16.106], [5.492, 5.781, 6.158], [1.964, 9.177, 6.395], [7.487, 9.936, 9.958], [3.993, 9.144, 12.716], [1.657, 3.068, 8.16], [7.347, 8.009, 8.084], [9.661, 1.219, 12.872], [7.293, 7.51, 10.68], [6.373, 9.893, 6.365], [2.205, 4.1, 13.941], [1.907, 6.205, 15.522], [0.158, 7.549, 10.311], [0.985, 2.749, 5.146], [1.237, 5.369, 5.273], [7.516, 2.03, 10.362], [6.233, 7.219, 5.892], [6.572, 4.59, 5.832], [0.334, 4.105, 5.843], [5.664, 0.409, 11.556], [4.065, 6.681, 20.246], [2.364, 8.177, 22.034], [0.601, 3.244, 23.849], [4.113, 7.063, 22.32], [5.859, 5.657, 21.834], [0.66, 1.51, 20.121], [2.498, 1.435, 18.177], [7.618, 0.437, 23.785], [5.855, 0.154, 19.793], [4.109, 3.248, 23.847], [0.608, 0.435, 23.791], [4.107, 1.812, 22.322], [9.389, 1.14, 18.3], [0.613, 7.06, 22.327], [9.293, 5.454, 19.691], [7.605, 3.246, 23.844], [8.843, 6.354, 17.941], [0.564, 6.842, 20.106], [4.236, 9.578, 19.464], [9.512, 7.754, 14.723], [9.356, 4.396, 23.422], [7.553, 1.564, 20.172], [7.592, 7.881, 18.434], [2.352, 0.4, 21.837], [9.456, 10.435, 19.801], [0.842, 9.45, 20.184], [7.616, 2.71, 18.389], [2.355, 4.395, 23.422], [2.515, 0.074, 19.647], [5.857, 2.928, 22.027], [3.434, 6.825, 16.562], [4.106, 5.687, 23.788], [0.603, 1.81, 22.32], [4.12, 8.496, 23.848], [9.554, 2.501, 15.476], [0.422, 4.274, 19.689], [5.858, 4.397, 23.416], [7.613, 8.496, 23.846], [5.864, 8.18, 22.025], [5.712, 5.5, 19.72], [9.693, 8.719, 18.481], [9.356, 5.656, 21.841], [2.306, 5.414, 19.714], [5.107, 4.056, 14.227], [9.366, 9.648, 23.418], [9.367, 8.178, 22.033], [2.176, 6.876, 18.223], [1.775, 9.397, 17.819], [5.901, 6.839, 18.194], [0.618, 8.493, 23.854], [4.158, 7.966, 15.088], [3.969, 2.898, 18.516], [0.608, 2.615, 18.347], [7.609, 1.812, 22.316], [5.866, 9.645, 23.417], [7.601, 6.779, 20.231], [7.814, 4.191, 19.765], [5.861, 0.403, 21.834], [7.604, 5.689, 23.794], [7.613, 7.063, 22.321], [4.11, 0.437, 23.79], [2.354, 2.924, 22.037], [9.362, 0.403, 21.83], [2.35, 5.652, 21.838], [4.198, 1.562, 20.143], [6.2, 1.067, 17.964], [2.291, 3.987, 18.143], [0.674, 1.897, 16.353], [0.607, 5.685, 23.799], [2.365, 9.646, 23.422], [7.528, 9.485, 19.728], [9.355, 2.93, 22.028], [9.822, 9.729, 16.178], [8.343, 0.467, 12.248], [8.055, 1.186, 15.93], [0.522, 5.886, 13.201], [7.366, 9.173, 16.842], [9.815, 7.196, 13.147], [10.339, 4.451, 15.226], [6.042, 7.487, 13.092], [2.987, 0.826, 15.796], [4.582, 5.313, 16.384], [9.303, 3.464, 17.46], [4.339, 2.747, 16.454], [3.688, 6.398, 13.043], [3.762, 4.65, 13.316], [10.378, 8.192, 11.843], [3.972, 4.28, 20.001], [6.613, 0.226, 16.368], [10.283, 4.117, 11.495], [0.915, 8.188, 18.859], [8.264, 5.743, 15.717]]}, "structure_after_r2SCAN": {"cell_angstrom": [10.5, 10.5, 29.0], "elements": "Si O Si O O O O O O Si O O Si O O O Si O O O Si O O O Si O O O O O Si O Si Si Si Si Si Si O O O O O Si Si O O O Si O O Si O Si Si O O Si O Si O O O O Si O O O O O Si O O O O Hf O O O O Hf O O Hf O Hf Hf O O O O O Hf O Hf O Hf O Hf Hf Hf O Hf O Hf O Hf O Hf O O Hf O O Hf O Hf O O O O O O Hf Hf Hf Hf O O O O Hf O O O O O O O O O Hf O O Sr O O O O Ge O O Sr O O O O Ge O O Ge Sr Ge Sr", "tags": "11010110011110111000000011111010111100011100100100101001100110111001000112222112122212121111211211121212221122211211221112111221122222221111221211111111111111111111", "positions_angstrom": [[5.349, 3.883, 15.78], [10.303, 0.577, 14.12], [9.562, 9.841, 6.433], [10.441, 5.996, 10.185], [8.583, 8.67, 5.825], [9.282, 2.713, 13.273], [0.312, 1.432, 11.602], [3.155, 3.699, 7.988], [9.185, 4.072, 5.729], [1.158, 5.182, 14.47], [1.521, 0.057, 9.627], [8.347, 6.158, 12.66], [7.956, 8.478, 9.506], [2.905, 9.26, 7.721], [3.885, 9.476, 10.098], [5.551, 3.527, 9.588], [2.485, 9.284, 9.291], [1.441, 1.63, 7.424], [7.373, 2.01, 5.908], [2.531, 6.176, 7.438], [7.741, 3.559, 6.36], [5.068, 5.57, 7.718], [2.299, 7.861, 5.498], [6.284, 1.317, 8.18], [1.629, 1.265, 10.671], [1.508, 2.696, 9.78], [9.554, 8.389, 9.366], [6.104, 5.402, 11.368], [5.305, 0.131, 15.264], [8.574, 0.166, 7.45], [4.516, 7.786, 13.451], [7.752, 3.458, 8.015], [4.179, 10.265, 11.489], [6.761, 2.625, 9.03], [4.909, 4.586, 10.637], [7.233, 0.572, 11.038], [7.122, 0.737, 6.923], [2.515, 6.272, 5.821], [0.587, 4.054, 7.444], [2.992, 0.944, 11.555], [4.02, 3.834, 11.751], [3.8, 5.502, 9.847], [2.121, 0.061, 5.52], [1.067, 1.28, 5.855], [6.957, 6.661, 11.939], [4.037, 5.784, 5.344], [10.129, 0.573, 5.521], [1.654, 7.994, 9.756], [3.575, 5.255, 8.273], [0.416, 9.106, 6.945], [5.868, 3.749, 18.378], [7.108, 8.424, 6.524], [6.936, 3.75, 16.045], [5.492, 5.781, 6.158], [1.964, 9.177, 6.395], [7.48, 9.959, 9.912], [4.022, 9.157, 12.683], [1.657, 3.068, 8.16], [7.347, 8.009, 8.084], [9.671, 1.2, 12.805], [7.361, 7.53, 10.664], [6.373, 9.893, 6.365], [2.263, 4.106, 13.875], [1.952, 6.225, 15.406], [0.154, 7.55, 10.246], [0.985, 2.749, 5.146], [1.237, 5.369, 5.273], [7.525, 2.047, 10.348], [6.233, 7.219, 5.892], [6.572, 4.59, 5.832], [0.334, 4.105, 5.843], [5.667, 0.435, 11.511], [4.131, 6.678, 20.079], [2.432, 8.163, 21.896], [0.669, 3.23, 23.711], [4.181, 7.05, 22.182], [5.926, 5.643, 21.697], [0.718, 1.497, 19.986], [2.551, 1.434, 18.065], [7.685, 0.423, 23.648], [5.924, 0.153, 19.656], [4.177, 3.234, 23.709], [0.675, 0.421, 23.654], [4.175, 1.799, 22.184], [9.465, 1.125, 18.151], [0.681, 7.047, 22.189], [9.36, 5.454, 19.572], [7.673, 3.233, 23.707], [8.93, 6.368, 17.814], [0.619, 6.839, 19.981], [4.309, 9.586, 19.281], [9.548, 7.728, 14.64], [9.423, 4.382, 23.284], [7.629, 1.545, 20.022], [7.656, 7.871, 18.304], [2.419, 0.386, 21.699], [9.505, 10.44, 19.668], [0.912, 9.44, 20.059], [7.666, 2.714, 18.238], [2.423, 4.382, 23.284], [2.584, 0.061, 19.523], [5.925, 2.914, 21.889], [3.484, 6.807, 16.481], [4.173, 5.674, 23.65], [0.671, 1.796, 22.182], [4.187, 8.482, 23.711], [9.628, 2.495, 15.385], [0.474, 4.261, 19.542], [5.926, 4.384, 23.278], [7.68, 8.482, 23.709], [5.931, 8.166, 21.887], [5.767, 5.492, 19.583], [9.748, 8.722, 18.364], [9.424, 5.642, 21.703], [2.367, 5.406, 19.587], [5.194, 4.09, 14.142], [9.434, 9.635, 23.28], [9.434, 8.164, 21.895], [2.212, 6.876, 18.102], [1.825, 9.395, 17.675], [5.988, 6.802, 18.024], [0.686, 8.479, 23.716], [4.215, 7.958, 15.03], [4.021, 2.893, 18.403], [0.677, 2.606, 18.227], [7.676, 1.798, 22.178], [5.934, 9.632, 23.279], [7.659, 6.769, 20.088], [7.902, 4.172, 19.6], [5.928, 0.39, 21.697], [7.672, 5.675, 23.656], [7.681, 7.05, 22.183], [4.178, 0.423, 23.652], [2.422, 2.91, 21.899], [9.429, 0.389, 21.692], [2.417, 5.638, 21.701], [4.259, 1.549, 20.016], [6.266, 1.054, 17.818], [2.352, 3.992, 18.014], [0.767, 1.904, 16.221], [0.675, 5.671, 23.661], [2.432, 9.632, 23.284], [7.58, 9.472, 19.592], [9.423, 2.917, 21.89], [9.883, 9.716, 16.073], [8.351, 0.438, 12.2], [8.119, 1.172, 15.788], [0.572, 5.874, 13.088], [7.427, 9.165, 16.711], [9.843, 7.165, 13.07], [10.378, 4.456, 15.1], [6.087, 7.5, 13.036], [3.043, 0.741, 15.736], [4.592, 5.269, 16.301], [9.358, 3.446, 17.3], [4.387, 2.708, 16.335], [3.743, 6.41, 12.962], [3.816, 4.667, 13.272], [10.38, 8.182, 11.774], [4.023, 4.271, 19.882], [6.679, 0.218, 16.222], [10.187, 4.125, 11.43], [0.967, 8.191, 18.73], [8.288, 5.728, 15.64]]}, "run_times": ["melt and quench of 2 cells with the learned potential PET-MAD, 64 runs (164 atoms): 3,518 to 6,139 s each on 4 vCPUs (AMD EPYC).", "r²SCAN relaxation, 128 runs (164 atoms): 112 to 991 s each on 16 vCPUs (AMD EPYC, Intel Xeon).", "HSE06 single point, 4 runs (164 atoms): 433 to 729 s each on 16 vCPUs (AMD EPYC, Intel Xeon)."]}